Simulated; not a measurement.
{"property": "adsorption energy", "adsorbate": "Si2Cl6", "adsorbate_name": "hexachlorodisilane", "adsorbate_formula": "Cl6Si2", "surface": "bare α-Al₂O₃(0001)", "series": ["Adsorption of Si2Cl6 on bare oxides, changing the oxide", "Adsorption of Si2Cl6 on α-Al₂O₃(0001), changing how the surface is ended"], "definition": "The energy of the slab with one adsorbate, less those of the relaxed clean slab and the free adsorbate, so that a negative one means binding. It has no zero-point, thermal or spin–orbit term.", "method": "Plane-wave PAW DFT, with a dipole correction and Gaussian smearing of 0.01 eV, extrapolated to none. r²SCAN+rVV10 relaxed the slabs at a cutoff of 570 eV with the Γ point. rev-vdW-DF2, RPBE-D3, HSE06-D3 and ωB97M-V are self-consistent single points on those structures, at 510 eV (570 for ωB97M-V). D3 is the dftd3 library's, with zero damping for RPBE and Becke–Johnson damping for HSE06. The free adsorbate is in a box, at Γ. The DFT code's cutoffs are the middle of a smooth edge, and its single points have its search for lower electronic states. The slab's runs have no spin, and that with the adsorbate was tested for a magnetic state.", "slab": "The slab was cut from the bulk crystal, with 4 Al–O₃–Al layers, of which the lowest is held. Its back is bare and relaxed. Its cell has 56 Al and 84 O, and one adsorbate on one side, which is 0.73 per nm².", "search": "The learned potential PET-MAD with D3 and another learned potential proposed poses from 240 starts and 48 further moves. DFT took a few steps in 13 trials, and went on to relax 5. The search was for the whole molecule, and didn't look for its reactions, whose products may lie much lower. Starts were put in contact, so a barrier may lie between the gas and a structure here.", "known_errors": "Against 25 measured energies of small molecules on bare MgO, TiO₂ and ZnO, r²SCAN+rVV10 passed our check. It missed them by 0.12 eV on average (20% of their mean), always binding too strongly, and changes between like cases by 0.08 eV (23%). The other methods' errors in the energies were 9% in rev-vdW-DF2, 17% in RPBE-D3, 24% in HSE06-D3 and 19% in ωB97M-V. None of those adsorbates had Cl or Si, so this case counts as unchecked. In 76 adsorptions of molecules on silicon and, less often, its oxide and nitride, mostly weak ones, the mean differences from our values corrected to CCSD(T) were 8% (0.05 eV) for r²SCAN+rVV10, 10% for rev-vdW-DF2, 12% for ωB97M-V, 15% for RPBE-D3 and 17% for HSE06-D3. In 70 random cases, two searches that were at least as thorough as this one differed by over 0.05 eV in five (by up to 1.2 eV, or about 50%), and in a sixth only one of them found a minimum with the molecule whole. So a lower structure is missed in a few per cent or more. In 25 cases, 1.3 to 2 times the area moved the energy by 0.02 eV on average (1%), and 0.19 at most. In 27 cases on nine crystalline faces, a slab half as thick again moved it by 0.01 eV on average (1%) and 0.08 at most, but on rutile TiO₂(110) the thickness moved it by up to 0.3 eV (12%).", "adsorption_energy_eV": {"r²SCAN+rVV10": -1.01, "rev-vdW-DF2": -0.85, "RPBE-D3": -0.86, "HSE06-D3": -1.29, "ωB97M-V": -1.07}, "agreement": "The 5 functionals agree on the sign. They span 0.44 eV, or 44% of r²SCAN+rVV10's value.", "lower_product_from_another_start": {"about": "So in r²SCAN+rVV10 the whole adsorbate is at best metastable. The barrier to this wasn't calculated and may be high, and other products may lie lower.", "binding": "It is split into Cl5Si2 (bonded to the surface's Al and O) and Cl (bonded to the surface's Al). Within the adsorbate 2 Si–Cl bonds opened and 1 Si–Cl bond formed.", "energy_from_the_same_zero_eV": {"r²SCAN+rVV10": -3.24, "rev-vdW-DF2": -3.04, "RPBE-D3": -2.81, "HSE06-D3": -3.58, "ωB97M-V": -3.4}}, "log10_of_the_desorption_rate_per_s": {"about": "Only an estimate, which takes the binding energy for the barrier. Its prefactor of 1e16 per second is assumed, and could be off by two or three powers of ten. Each 0.1 eV of error in the energy is about another, and r²SCAN+rVV10 mostly binds too strongly, so the true rate is probably higher, and may lie outside the range. A reaction may come first.", "150 °C": {"r²SCAN+rVV10": 4, "range_over_the_functionals": [1, 6]}, "300 °C": {"r²SCAN+rVV10": 7, "range_over_the_functionals": [5, 9]}}, "in_r²SCAN+rVV10": {"geometry": {"about": "A bond here is a distance within 0.4 Å of the sum of two covalent radii, or 0.3 Å with H.", "binding": "2 of its Cl are each bonded to 1 Al of the surface.", "bonds_to_the_surface": {"adsorbate Cl (which had bonds to 1 Si) to surface Al (which had bonds to 3 O)": {"ang": [2.5, 2.6], "bond_index_ICOBI": [0.34, 0.29]}}, "height_of_its_lowest_Cl_over_the_outermost_Al_and_O_ang": 2.77, "its_most_changed_bonds_free_and_adsorbed_ang": {"Si–Cl": [[2.033, 2.087], [2.033, 2.073], [2.034, 2.009], [2.033, 2.012]], "Si–Si": [[2.327, 2.37]]}, "largest_move_in_the_slab_but_for_H_ang": {"Al": 0.18}, "shortest_distance_to_its_periodic_images_ang": 7.43}, "parts_of_the_energy_eV": {"straining_the_slab": 0.15, "straining_the_adsorbate": 0.17, "joining_the_two_in_those_shapes": -1.33}, "rVV10's_term_within_the_whole_eV": -0.53, "bader_charges_e": {"net_on_the_adsorbate's_atoms": -0.01, "at_its_closest_bonds_before_and_after": {"adsorbate Cl (which had bonds to 1 Si)": [-0.76, -0.78], "surface Al (which had bonds to 3 O)": [2.55, 2.56]}}, "dipole_of_the_free_adsorbate_debye": 0.0, "shift_of_the_vacuum_level_on_adsorption_eV": -0.62, "other_relaxed_structures": [{"binding": "2 of its Cl are each bonded to 1 Al of the surface.", "closest_bonds": ["adsorbate Cl (which had bonds to 1 Si) to surface Al (which had bonds to 3 O), 2.51 Å", "adsorbate Cl (which had bonds to 1 Si) to surface Al (which had bonds to 3 O), 2.62 Å"], "energy_from_the_same_zero_eV": -0.98}], "structure": {"about": "In Å, from the slab's nearest atom, with z along the outward normal.", "cell_ang": [[12.576, 0.0, 0.0], [-6.288, 10.891, 0.0], [0.0, 0.0, 28.0]], "adsorbate": ["Si 2.67 -2.41 3.41", "Cl -0.09 -1.26 5.36", "Si 0.43 -1.63 3.42", "Cl 0.20 0.22 2.49", "Cl -0.82 -2.98 2.61", "Cl 3.28 -2.51 5.34", "Cl 2.77 -4.23 2.56", "Cl 3.97 -1.09 2.49"], "nearest_atoms_of_the_slab": ["Al 0.00 0.00 0.00", "Al 4.46 -1.55 -0.02", "O 4.20 0.09 -0.35", "O 2.47 -5.26 -0.34", "O -0.28 1.64 -0.33", "O 1.56 -0.59 -0.33", "O -2.02 -3.69 -0.32", "O 0.62 -3.00 -0.32", "O 3.19 -2.62 -0.33", "Al 0.89 -4.67 -0.25", "O -1.29 -1.06 -0.32", "O 6.03 -2.14 -0.31", "O 5.10 -4.56 -0.31", "Al -0.90 -2.58 -1.19", "Al 3.59 -4.14 -1.19"]}}, "orbital_levels_from_the_vacuum_eV": {"about": "A thin slab's edges differ from a thick crystal's, and may be those of either face. An empty level within 1.2 eV of the vacuum is left out.", "r²SCAN+rVV10": {"clean_slab_over_the_whole_zone": {"highest_filled": -6.63, "lowest_empty": -1.29}, "free_adsorbate": {"highest_filled": -7.79, "lowest_empty": -1.72}, "with_the_adsorbate_on_the_mesh": {"highest_filled": -6.03, "lowest_empty": -2.4, "shares_of_those_on_the_adsorbate": [0.0, 0.97]}}, "HSE06": {"clean_slab_over_the_whole_zone": {"highest_filled": -7.37}, "free_adsorbate": {"highest_filled": -8.34, "lowest_empty": -1.53}, "with_the_adsorbate_on_the_mesh": {"highest_filled": -6.78, "lowest_empty": -2.13, "shares_of_those_on_the_adsorbate": [0.0, 0.97]}}}, "runs_below": "They are those on the slab with its adsorbate, and any that ran out of memory. The references' had like inputs, and are left out with their warnings. The first steps were stopped after six on purpose, which the DFT code can call a failure.", "run_times": ["relaxations with a learned potential, and not DFT (148 atoms): 42 s on one shared H100.", "search for poses with the learned potential PET-MAD-S 1.6.0 and D3 (148 atoms): 979 s on 16 vCPUs (Intel Xeon).", "r²SCAN+rVV10 first steps from several poses in the DFT code, 4 runs (148 atoms): 201 to 365 s each on 8 vCPUs (AMD EPYC).", "r²SCAN+rVV10 relaxation, 4 runs (148 atoms): 42 to 131 s each on 8 vCPUs (AMD EPYC).", "r²SCAN+rVV10 single point, 3 runs (148 atoms): 89 to 388 s each on 8 vCPUs (AMD EPYC, Intel Xeon).", "rev-vdW-DF2 and RPBE single points, 2 runs (148 atoms): 49 to 63 s each on 8 vCPUs (AMD EPYC).", "HSE06 single point, 2 runs (148 atoms): 14 to 17 s each on one H200.", "ωB97M-V single point, 2 runs (148 atoms): 20 to 23 s each on one H200."]}